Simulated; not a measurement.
{"formula": "MgAu2Zn2", "space_group": "I4/mmm", "property": "orbital make-up of the electronic states", "method": {"name": "r²SCAN, with Löwdin's projections of the states", "program": "our DFT code", "known_error": "In our tests on 61 crystals, our DFT code and VASP agreed within 0.05 eV on a centre and 1 point on a share nine times in ten, but another choice of orbitals often changes a share by 10 to 60% of itself, and typically moves a centre by 0.1 eV, or by 0.3 for an early metal's d and 0.7 for a metal's p."}, "notes": ["Our DFT code projects the states on free atoms' orbitals, made orthogonal by Löwdin's method, and our own script averages over energy, so counts and shares are approximate.", "A shell's centre is the mean energy of the middle 80% of its filled states, over all its element's atoms, and its marks are the means around their 10% and 90% points. Its count includes its share of the bonds, so a formally empty shell has one too.", "In our tests against measurement (in arXiv:1505.05245 and arXiv:2007.11150), r²SCAN put the d states of Zn and Cd 1.6 to 3.2 eV too high.", "Energies are from the Fermi level, and states are counted down to −12 eV, or −17 for Zn 3d. A shell may have gaps between its marks, so its centre is a mean and needn't be a level. Weight in a distant band can pull a mark far out, and the centre too.", "Densities of states are of both spins, and are converged to about 5%, except beside narrow peaks and in dips. Those at the Fermi level are averaged over about 0.1 eV, so beside a steep edge they take in its tail.", "These states are calculated without spin–orbit coupling, which would split Au 5d."], "caution": "Some of these results are doubtful; see the notes after them.", "values": {"filled_shells": {"Au 5d": {"electrons_per_atom": 9.8, "centre_eV": -5.08, "lower_mark_eV": -6.6, "upper_mark_eV": -3.9}, "Zn 3d": {"electrons_per_atom": 10.0, "centre_eV": -7.84, "lower_mark_eV": -8.4, "upper_mark_eV": -6.9}}, "states_at_the_fermi_level_per_eV_per_atom": 0.28, "mean_states_per_eV_per_atom_in_ranges_from_the_fermi_level": {"−1.5 to 0 eV": 0.26, "−0.3 to 0 eV": 0.26, "0 to 0.3 eV": 0.3, "0 to 1.5 eV": 0.28}, "shares_at_the_fermi_level_percent": {"Au 5d": 7, "Zn 3d": 1, "the rest": 92}, "states_at_the_fermi_level_per_eV_per_atom_of_its_element": {"Au 5d": 0.048, "Zn 3d": 0.006}}, "structure": {"cell": {"a": 3.625, "c": 13.253}, "sites": [["Mg", "2a", 0, 0, 0], ["Au", "4e", 0, 0, 0.3971], ["Zn", "4d", 0, 0.5, 0.25]], "relaxed_in": "r²SCAN", "starting_structure": "a calculated one from the Alexandria database"}, "ground_state": {"method": "r²SCAN", "program": "our DFT code", "energy_above_hull_meV_per_atom": 36, "magnetic_order": "none"}, "notes_on_the_results": {"notes": ["Within 1.5 eV of the Fermi level the density of states, per eV and atom and averaged over about 0.1 eV, is highest (0.30) at +0.25 eV. Within 1.5 eV of the Fermi level it is lowest (0.23) at the upper end of that range.", "The rest of the states lies in shells that aren't named, such as most elements' outer s, or in no orbital, as between the atoms. At the Fermi level it is so large that the named shells are a poor description. Most metals' empty p shells aren't projected on, so their neighbours' counts and shares take in part of that weight."]}, "run_times": {"this_property": ["Our DFT code, r²SCAN single point with density of states (5 atoms, 10×10×10 k-mesh, 19×19×19 k-mesh for the density of states): 11 s on 16 vCPUs (AMD EPYC)."]}}